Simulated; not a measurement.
{"formula": "MgNi7Sb2", "space_group": "I4/mmm", "property": "relaxed structure and formation energy", "method": {"name": "r²SCAN", "program": "dft", "known_error": "On magnetic metals in our tests, it missed measured formation enthalpies by 0.08 eV per atom and volumes by 2% on average. Its competing phases and elements may have used any of our builds. Put on one zero, their energies agreed within 0.13 meV per atom in nine of ten, but about one magnetic run in fifty ended in another state."}, "notes": ["A learned potential took the relaxation's first steps, and DFT finished it. No distortion of lower symmetry was looked for, except any that an order of spins or orbitals brings, so the crystal may be unstable against one.", "The values with spin–orbit coupling rest on a further run, with no atom moved and the spins started along c. All the others leave it out.", "The hull is built from a list of measured and predicted phases of these elements, in the same method. Most of those were relaxed by a learned potential and then loosely by DFT, which in a few left the potential's cell as it was.", "In our tests the cohesive energies of 22 transition metals missed by 0.4 eV per atom on average, and a compound carries its elements' errors in proportion.", "The states at the Fermi level are averaged over about 0.1 eV.", "A label such as Ni1 counts that element's sites, in the structure's order.", "The formation energy is relative to hcp Mg, ferromagnetic fcc Ni and rhombohedral Sb.", "Our list of phases has no other structure of this formula, so none was compared."], "caution": "Some of these results are doubtful; see the notes after them.", "values": {"formation_energy_eV_per_atom": -0.018, "energy_above_hull_meV_per_atom": 164, "cohesive_energy_eV_per_atom": 3.96, "band_gap_eV": 0.0, "states_at_fermi_level_per_eV_per_atom": 0.73, "unenhanced_sommerfeld_coefficient_mJ_per_K2_per_mol_of_atoms": 1.73, "density_g_per_cm3": 8.05, "volume_Å3_per_atom": 14.0, "magnetic_order": "ferromagnetic", "kind_of_order_is_decided_in_this_method": false, "net_moment_μB_per_formula_unit": 0.8, "formation_energy_with_spin_orbit_eV_per_atom": -0.016, "band_gap_with_spin_orbit_eV": 0.0, "states_at_fermi_level_with_spin_orbit_per_eV_per_atom": 0.73, "dimensions_of_bonding": 3, "is_polar": false, "nearest_neighbours_Å": {"Mg–Ni": 2.54, "Ni–Ni": 2.54, "Ni–Sb": 2.54}, "neighbours": {"Mg": "12 Ni (8 at 2.54 and 4 at 2.56 Å) [cuboctahedron]", "Ni1": "8 Ni at 2.54 Å and 4 Mg at 2.56 Å [cuboctahedron]", "Ni2": "4 Sb at 2.54 Å and 4 Ni at 2.56 Å", "Ni3": "2 Sb at 2.54 Å, 2 Mg at 2.54 Å and 6 Ni (2 at 2.54 and 4 at 2.56 Å)", "Sb": "8 Ni at 2.54 Å [distorted cube]"}, "shortest_distances_of_other_pairs_Å": {"Mg–Mg": 3.62, "Sb–Sb": 3.62}, "lowest_mixture_of_other_formulas": [{"formula": "Ni", "share_of_atoms": 0.5}, {"formula": "MgNiSb", "space_group": "F-43m", "share_of_atoms": 0.3, "formation_energy_eV_per_atom": -0.439, "structure_is_from": "the Materials Project"}, {"formula": "NiSb", "space_group": "P6_3/mmc", "share_of_atoms": 0.2, "formation_energy_eV_per_atom": -0.255, "structure_is_from": "the Materials Project"}], "energy_above_that_mixture_meV_per_atom": 164}, "structure": {"cell": {"a": 3.618, "c": 21.394}, "sites": [["Mg", "2a", 0, 0, 0], ["Ni", "2b", 0, 0, 0.5], ["Ni", "4d", 0, 0.5, 0.25], ["Ni", "8g", 0, 0.5, 0.0836], ["Sb", "4e", 0, 0, 0.3331]], "relaxed_in": "r²SCAN", "before_relaxation": {"source": "a guess, made by putting other elements into a known structure and scaling its cell", "space_group": "I4/mmm", "cell": {"a": 3.654, "c": 20.999}, "sites": [["Mg", "2a", 0, 0, 0], ["Ni", "2b", 0, 0, 0.5], ["Ni", "4d", 0, 0.5, 0.25], ["Ni", "8g", 0, 0.5, 0.0874], ["Sb", "4e", 0, 0, 0.3325]]}}, "notes_on_the_results": {"notes": ["Another state ties with parallel spins, which are shown by convention.", "The magnetic order is undecided, since the lowest states are too close to rank with confidence. DFT often gives a metal weak moments that the real one lacks, so this one's may not be real."]}, "run_times": {"relaxation_and_ground_state": ["The learned potential PET-OMat, first guess at the structure, which DFT may not use (10 atoms): 10 s on 4 vCPUs (AMD EPYC).", "r²SCAN single point, 11 runs: from 8 s (10 atoms, 256 k-points, light settings) to 39 s (10 atoms, 256 k-points, spin-polarised, light settings) on 4 vCPUs (AMD EPYC), summing to 4.6 min.", "r²SCAN single point, 3 runs (spin-polarised): from 9 s (10 atoms, 784 k-points) to 29 s (20 atoms, 392 k-points) on 16 vCPUs (AMD EPYC), summing to 48 s.", "r²SCAN relaxation, 2 runs (10 atoms, spin-polarised): 13 s (256 k-points, 5 steps) and 21 s (675 k-points, 4 steps) on 16 vCPUs.", "r²SCAN single point, 4 runs (20 atoms, 128 k-points, spin-polarised, light settings): 50 s to 1.8 min each on 16 vCPUs (AMD EPYC), summing to 5.2 min.", "r²SCAN single point with band energies (10 atoms, 784 k-points, bands at 157 k-points, spin-polarised): 21 s on 16 vCPUs (AMD EPYC).", "r²SCAN single point with density of states (10 atoms, 144 k-points, 1,152-point k-mesh for the density of states, spin-polarised): 15 s on 16 vCPUs (AMD EPYC).", "r²SCAN+SOC single point with density of states (10 atoms, 144 k-points, 1,152-point k-mesh for the density of states): 32 s on 16 vCPUs (AMD EPYC).", "Together these used 2.4 vCPU-hours."]}}